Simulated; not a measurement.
{"formula": "Rb2ZnAsH", "space_group": "P2_1/m", "property": "effective masses", "method": {"name": "r²SCAN+rVV10 without spin–orbit coupling or phonons, as the bare bands' conductivity masses, averaged over each edge's carriers at 300 K", "program": "The DFT code and BoltzTraP2 26.3.1", "known_error": "In our tests against HSE06 with spin–orbit coupling, r²SCAN's mean masses were 8% off for the electrons of 12 semiconductors and 13% off for the holes of nine, which were mostly too light."}, "notes": ["A carrier's mass is the harmonic mean over directions.", "The distance to the next band is the least at one k-point, among the states within 0.1 eV of the edge.", "Coordinates of k are in the reciprocal axes of the conventional cell.", "The remaining notes are on the crystal's structure and ground state.", "The gap in r²SCAN+rVV10 is typically 20 to 30% too narrow, by our tests."], "caution": "Some of these results are doubtful; see the notes after them.", "structure": {"cell": {"a": 7.134, "b": 4.183, "c": 9.868, "beta": 109.6}, "sites": [["Rb", "2e", 0.1886, 0.25, 0.4048], ["Rb", "2e", 0.2192, 0.25, 0.9533], ["Zn", "2e", 0.5386, 0.25, 0.7551], ["As", "2e", 0.6399, 0.25, 0.2854], ["H", "2e", 0.7905, 0.25, 0.8228]], "relaxed_in": "r²SCAN+rVV10", "starting_structure": "a calculated one from the Alexandria database"}, "values": {"electron_mass_mₑ": 0.44, "electron_masses_by_direction_mₑ": {"along b": 0.35, "at 11° from the normal to the bc plane": 0.46, "at 11° from c": 0.59}, "electron_density_of_states_mass_mₑ": 0.68, "effective_density_of_conduction_states_at_300_K_per_cm3": 1.4e+19, "conduction_bottom_at": "near k = (0.33, 0, −0.25)", "distance_to_the_next_conduction_band_eV": 0.34, "hole_mass_mₑ": 1.7, "hole_masses_by_direction_mₑ": {"along b": 0.65, "along c": 5.7, "normal to the bc plane": 26}, "hole_density_of_states_mass_mₑ": 6.7, "effective_density_of_valence_states_at_300_K_per_cm3": 4.3e+20, "valence_top_at": "near k = (0.5, 0.42, 0)", "distance_to_the_next_valence_band_eV": 0.0}, "ground_state": {"method": "r²SCAN+rVV10", "program": "dft", "energy_above_hull_meV_per_atom": 27, "magnetic_order": "none"}, "notes_on_the_results": {"notes": ["A check of the slopes at some points suggests that the interpolation makes the holes about 10% too light."]}, "run_times": {"this_property": ["r²SCAN+rVV10 single point with band energies, 6 runs (10 atoms, 36 k-points): from 7 s (bands at 63 k-points) to 14 s (bands at 320 k-points) on 16 vCPUs, summing to 61 s.", "r²SCAN+rVV10 single point with band energies (10 atoms, 36 k-points, bands at 2 k-points): 12 s on 4 vCPUs (Intel Xeon).", "BoltzTraP2, band interpolation and Boltzmann transport (10 atoms, 5 bands, 621 irreducible k-points): 27 s on 4 vCPUs (AMD EPYC).", "Together these used 19 vCPU-minutes."]}}